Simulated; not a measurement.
{"formula": "RuNb3S6", "space_group": "P6_322", "property": "Mössbauer parameters", "of": {"nucleus": "99Ru"}, "method": {"name": "r²SCAN", "program": "dft", "known_error": "In our tests its isomer shifts missed 11 measured ones by 0.06 mm/s on average, of a range of 1.9."}, "notes": ["The parameters are for atoms at rest. Velocities are for the γ ray of 89.4 keV. The coupling is eQVzz, for the excited level's tabulated quadrupole moment Q of +231 mb (Stone, IAEA, INDC(NDS)-0833, 2021).", "The hyperfine field rests on the calculated magnetic order, leaves out its orbital and dipolar parts, which can be as large, and isn't given as a value. In our tests on two oxides, with parallel spins, it was 0.9 and 2.9 times the measured one.", "The isomer shift is against Ru metal, from the density at the nucleus by a straight line that is fitted to the measured shifts of 11 sites. Four of those are complex ions, which we calculated in salts of our own choice. We haven't compared this nucleus's calculated couplings with measured ones.", "The gradients are those of the magnetic state, whose order, uneven filling of the orbitals or slight distortion can give a site a gradient or an asymmetry that the structure's symmetry forbids.", "The gradient at Ru depends on how its open d shell is filled, which spin–orbit coupling, left out here, can change. In our tests on four salts of Fe with nearly degenerate d orbitals, the splittings were mostly 1.6 to 3 times too large."], "caution": "The crystal's structure or ground state is in some doubt; see the notes after the results.", "structure": {"cell": {"a": 5.789, "c": 11.918}, "sites": [["Ru", "2c", "1/3", "2/3", 0.25], ["Nb", "2a", 0, 0, 0], ["Nb", "4f", "1/3", "2/3", 0.5029], ["S", "12i", 0.002, 0.3342, 0.3688]], "relaxed_in": "r²SCAN", "starting_structure": "a calculated one from the Open Quantum Materials Database"}, "values": {"sites": {"Ru": {"isomer_shift_mm_per_s": -0.65, "quadrupole_coupling_mm_per_s": 0.29, "Vzz_1e21_V_per_m2": 3.69, "asymmetry": 0, "Vzz_axis": "along c", "contact_hyperfine_field_T": null}}}, "ground_state": {"method": "r²SCAN", "program": "dft", "energy_above_hull_meV_per_atom": 0, "magnetic_order": "antiferromagnetic"}, "notes_on_the_results": {"notes": ["At Ru the calculation gives a contact hyperfine field of size 1.1 T.", "By Löwdin's projections, Ru's d orbitals hold 7.26 electrons, and dxy + dx²−y² − (dxz + dyz)/2 − dz² is +0.22, with z along the axis of Vzz. These counts move charge from anions to cations, so they compare only between sites with like neighbours, and to about 0.03 electron. A positive imbalance makes Vzz more positive, but uneven p orbitals, which aren't counted, often outweigh it.", "The remaining notes are on the crystal's structure and ground state.", "Only some starts reach its moments, and DFT often gives such a metal moments that the real one lacks, so this one's may not be real."]}, "run_times": {"this_property": ["r²SCAN single point with electric field gradients, 2 runs (20 atoms, spin-polarised): 85 s (405 k-points) and 2.1 min (726 k-points) on 16 vCPUs (AMD EPYC).", "r²SCAN single point (20 atoms, 405 k-points, spin-polarised): 87 s on 16 vCPUs (AMD EPYC).", "Together these used 79 vCPU-minutes."]}}